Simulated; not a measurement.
{"formula": "Pd3Sb", "space_group": "Pmmn", "property": "electric field gradients and quadrupole couplings", "method": {"name": "r²SCAN", "program": "our DFT code", "known_error": "In our tests on 74 crystals, 83 quadrupole couplings of various elements lay typically 10% from the measured ones, and within 25% four times in five, though small ones can be far off."}, "notes": ["The gradients are for atoms at rest. Vzz is the tensor's principal value of largest size. A coupling is the size of eQVzz/h, for the isotope's tabulated quadrupole moment Q (Stone, IAEA, INDC(NDS)-0833, 2021). A site's number counts its element's sites in the structure's order.", "Spin–orbit coupling is left out, which can move the gradients at and beside Sb. In our tests it moved some heavy elements' by next to nothing, and Bi's in Bi₂Se₃ by over half."], "caution": "Some of these results are doubtful; see the notes after them.", "values": {"sites": {"Pd1": {"Vzz_1e21_V_per_m2": -3.43, "asymmetry": 0.84, "isotope": "105Pd", "quadrupole_coupling_size_MHz": 54.8, "highest_NQR_line_MHz": 14.9}, "Pd2": {"Vzz_1e21_V_per_m2": 1.27, "asymmetry": 0.66, "isotope": "105Pd", "quadrupole_coupling_size_MHz": 20.2, "highest_NQR_line_MHz": 5.67}, "Sb": {"Vzz_1e21_V_per_m2": 2.72, "asymmetry": 0.87, "Vzz_axis": "along b (towards a neighbouring Pd)", "isotope": "121Sb", "quadrupole_coupling_size_MHz": 35.7, "highest_NQR_line_MHz": 9.65}}}, "structure": {"origin_choice": 2, "cell": {"a": 4.625, "b": 5.725, "c": 4.903}, "sites": [["Pd", "2a", 0.25, 0.25, 0.1706], ["Pd", "4e", 0.25, 0.0005, 0.6766], ["Sb", "2b", 0.25, 0.75, 0.192]], "relaxed_in": "r²SCAN", "starting_structure": "a calculated one from the Alexandria database"}, "ground_state": {"method": "r²SCAN", "program": "our DFT code", "energy_above_hull_meV_per_atom": 40, "magnetic_order": "none"}, "notes_on_the_results": {"notes": ["By Löwdin's projections, Sb's p orbital along the axis of Vzz holds 1.06 electrons, and the two across it 1.11 each on average. These counts move charge from anions to cations, so they compare only between sites with like neighbours, and to about 0.03 electron. In our tests an imbalance of under 0.2 electron followed the gradient poorly.", "The gradient at Pd1 and Pd2 is what is left of large parts that cancel. In our repeats of gradients over 0.3 × 10²¹ V/m² that passed our other checks, our DFT code's and VASP's sizes differed by over a quarter at 3 of 36 sites of Pd and 12 of 55 of Pt.", "At Pd1 and Pd2, a coarser mesh of k-points may change the gradient by up to a quarter, or by 0.04 × 10²¹ V/m² where it is small.", "Where the asymmetry is near 1, Vzz's sign and axis say little."]}, "run_times": {"this_property": ["Our DFT code, r²SCAN single point with electric field gradients, 2 runs (8 atoms): 15 s (1,440 k-points) and 22 s (3,024 k-points) on 16 vCPUs (AMD EPYC).", "Our DFT code, r²SCAN single point (8 atoms, 672 k-points): 38 s on 4 vCPUs (AMD EPYC).", "Together these used 12 vCPU-minutes."]}}